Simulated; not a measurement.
{"layers_of": "NH3", "formula": "H3N", "series": "Only the coverage changes.", "face": "Ir(211)", "about": "Part of a network of reactions for the thermal atomic layer deposition of Ir on itself. The slab was cut from the crystal at rev-vdW-DF2's lattice (a = 3.859 Å), and is 8.5 Å thick, with its lowest 50% of atoms held. It has (111) terraces three atoms wide, between (100) steps. In rev-vdW-DF2's tests of this slab with Cl, CO and an adatom, a finer k-mesh than the energies' moved an energy of adsorption by up to 0.008 eV (0.4%), a wider cell (where the site was the same) by 0.009 eV (0.5%), and more held layers by 0.02 eV (1.2%), where the percentages are of those energies' mean size.", "method": "Plane-wave PAW DFT in our DFT code. rev-vdW-DF2 made the structures and vibrations, from starts that learned potentials proposed, and r²SCAN+rVV10, optB88-vdW and RPBE are single points on those structures. optB88-vdW is close kin to rev-vdW-DF2, so their agreement shows little. RPBE has no dispersion, so it binds large fragments too weakly, to the slab and to each other. A star marks what is adsorbed. Energies are electronic, with no zero-point energy unless they say so. PET-MAD ran with D3 dispersion. The slab is Ir72, with its lowest 36 atoms held, in a cell of 1.09 nm² by 25 Å, with a dipole correction. Its k-mesh is 2×2 shifted for structures and 3×3 shifted for energies, which are extrapolated from a Gaussian smearing of 0.2 eV. Each energy had a search for lower electronic states. rev-vdW-DF2's also tested for a magnet, and the other methods have spin only where it found one. Each layer is the lowest that was found with every copy whole and touching the slab, and with no atom of the slab over about 1.8 Å from its site. It has to repeat with the cell, so an order that doesn't fit is missed. Copies may not come within bonding distance, of about 1.25 single bonds, except by metal, Si or B atoms, or as bare P. Nothing here tests a layer against breaking up, or against a compound of the film.", "known_errors": ["Against 9 binding energies of H, O and small molecules on Ru, Rh and Ir, derived from measurements, the mean absolute error was 0.33 eV (29% of the mean size) in rev-vdW-DF2, 0.49 (43%) in r²SCAN+rVV10, 0.33 (29%) in optB88-vdW and 0.29 (25%) in RPBE. In rev-vdW-DF2, all of them were too strong. RPBE's error is mostly that of NH₃ and two alkanes, which it binds too weakly or not at all. In rev-vdW-DF2, 7 differences between them of over 0.2 eV (0.61 on average) were 25% off, and 100% had the right sign. So rev-vdW-DF2 missed our pass mark (0.2 eV and 25%, with differences under 50% off and 85% right in sign). Trends between faces are barely tested. No measured case had a halogen, a precursor or a large ligand, or was on Mo or a compound.", "Against the 7 densest layers seen in vacuum on Ru and Rh, the mean absolute error was 0.10 of a layer (17% of the mean size) in rev-vdW-DF2, 0.14 (23%) in r²SCAN+rVV10, 0.10 (17%) in optB88-vdW and 0.08 (14%) in RPBE. Ours end where one more molecule binds by under 30 kT, partly at assumed temperatures, and Cl's and Br's were 56% and 31% too dense in rev-vdW-DF2, though slow sticking may limit the measured ones. Against 2 measured falls of binding with coverage on Ru, the mean absolute error was 0.18 eV (41% of the mean size) in rev-vdW-DF2, 0.15 (34%) in r²SCAN+rVV10, 0.18 (40%) in optB88-vdW and 0.07 (16%) in RPBE. So rev-vdW-DF2 met our pass mark (20% in the layers, and 0.2 eV and 50% in the falls). No measured case was of a large ligand, or on Mo or a compound.", "For 42 random fragments and faces, a search twice as long from another seed differed by 0.010 eV a copy on average over 216 counts (4% of their mean change with coverage), and 0.24 at worst, where no atom of the slab had moved by over 0.8 Å. Where one had, it was 0.037 eV a copy on average over 69 counts (11% of their mean change with coverage), and 0.23 at worst.", "In 54 random cases with no spin in the narrower cells, VASP's r²SCAN+rVV10 gave the changes in a copy's mean energy with coverage within 0.011 eV of this program's on average (2.4% of their mean size), and 0.05 eV at worst."], "search": "At each count the learned potential PET-MAD began 80 to 96 relaxations, of ordered and random arrangements and of changes to the lowest. Another learned potential also ranked the lowest, with short anneals. DFT relaxed up to 5 of each count, and a lower one may exist.", "reaction": "NH3(g) → NH3*", "how_to_read": "A further copy's energy is the mean for those added since the row before. Structures have z from the clean slab's highest atom, and leave out H. Distances between copies leave out H. Only the last listed copy vibrates, with everything else still, and it needn't be a typical one.", "clean_face_in_rev-vdW-DF2": {"sides_Å": [[10.57, 0.0], [-2.11, 10.35]], "repeats_of_its_smallest_cell": 6, "work_function_eV": 5.53, "highest_atoms_Å": "Ir 5.99 0.87 -2.24; Ir 5.99 9.50 -2.24; Ir 3.88 2.59 -2.25; Ir 8.11 7.77 -2.24; Ir -0.35 6.05 -2.25; Ir 1.77 4.32 -2.24; Ir 0.00 8.63 -1.35; Ir 2.11 6.90 -1.35; Ir 0.00 0.00 -1.35; Ir 4.23 5.18 -1.35; Ir 6.34 3.45 -1.35; Ir 8.45 1.72 -1.35; Ir 2.45 9.48 -0.72; Ir 4.57 7.75 -0.72; Ir 2.45 0.85 -0.72; Ir 6.68 6.03 -0.72; Ir 8.79 4.30 -0.72; Ir 0.34 2.57 -0.72; Ir 4.87 1.65 0.00; Ir 6.98 -0.08 0.00; Ir 2.76 3.38 0.00; Ir 6.98 8.55 0.00; Ir -1.47 6.83 0.00; Ir 0.64 5.10 0.00"}, "layers": [{"copies": 1, "per_nm²": 0.9, "each_further_copy_eV": {"rev-vdW-DF2": -1.46, "r²SCAN+rVV10": -1.63, "optB88-vdW": -1.43, "RPBE": -0.95, "range": "0.68 eV, 50% of their mean size (0.20 eV without RPBE)", "signs": "agree"}, "in_rev-vdW-DF2": {"copies_by_their_bonds": {"N to 1 Ir": 1}, "bonds_to_the_slab_Å": {"N–Ir": "2.14"}, "mean_bader_charge_e": 0.22, "work_function_eV": 4.57, "largest_move_of_a_slab_atom_Å": 0.07, "the_last_copy's_wavenumbers_cm-1": "73 81 107 389 668 672 1189 1575 1578 3316 3412 3444", "structure_Å": "N 5.61 2.56 1.88"}}, {"copies": 4, "per_nm²": 3.7, "each_further_copy_eV": {"rev-vdW-DF2": -1.07, "r²SCAN+rVV10": -1.23, "optB88-vdW": -1.04, "RPBE": -0.51, "range": "0.72 eV, 75% of their mean size (0.19 eV without RPBE)", "signs": "agree"}, "mean_of_all_copies_eV": {"rev-vdW-DF2": -1.17, "r²SCAN+rVV10": -1.33, "optB88-vdW": -1.14, "RPBE": -0.62}, "in_rev-vdW-DF2": {"copies_by_their_bonds": {"N to 1 Ir": 4}, "bonds_to_the_slab_Å": {"N–Ir": "2.15 to 2.18"}, "to_the_nearest_other_copy_Å": "3.54 to 4.76", "mean_bader_charge_e": 0.14, "work_function_eV": 2.72, "largest_move_of_a_slab_atom_Å": 0.09, "the_last_copy's_wavenumbers_cm-1": "108 130 149 360 646 651 1150 1548 1564 3253 3343 3428", "structure_Å": "N 5.77 11.39 1.70; N 0.32 4.70 2.15; N -0.61 8.08 1.66; N 3.81 4.48 1.66"}}, {"copies": 6, "per_nm²": 5.5, "each_further_copy_eV": {"rev-vdW-DF2": -0.61, "r²SCAN+rVV10": -0.72, "optB88-vdW": -0.59, "RPBE": -0.05, "range": "0.67 eV, 136% of their mean size (0.13 eV without RPBE)", "signs": "agree"}, "mean_of_all_copies_eV": {"rev-vdW-DF2": -0.98, "r²SCAN+rVV10": -1.12, "optB88-vdW": -0.96, "RPBE": -0.43}, "in_rev-vdW-DF2": {"copies_by_their_bonds": {"N to 1 Ir": 6}, "bonds_to_the_slab_Å": {"N–Ir": "2.19"}, "to_the_nearest_other_copy_Å": "3.50", "mean_bader_charge_e": 0.08, "work_function_eV": 2.09, "largest_move_of_a_slab_atom_Å": 0.09, "the_last_copy's_wavenumbers_cm-1": "113 144 175 338 632 638 1125 1540 1555 3215 3299 3392", "structure_Å": "N 2.41 2.96 2.14; N 5.88 2.88 1.62; N 1.65 6.33 1.62; N 4.52 9.85 2.14; N 8.75 6.41 2.14; N 7.99 9.79 1.62"}}, {"copies": 8, "per_nm²": 7.3, "each_further_copy_eV": {"rev-vdW-DF2": -0.21, "r²SCAN+rVV10": -0.3, "optB88-vdW": -0.19, "RPBE": 0.54, "range": "0.84 eV, 271% of their mean size (0.11 eV without RPBE)", "signs": "differ, but only by RPBE's"}, "mean_of_all_copies_eV": {"rev-vdW-DF2": -0.79, "r²SCAN+rVV10": -0.92, "optB88-vdW": -0.77, "RPBE": -0.19}, "in_rev-vdW-DF2": {"copies_by_their_bonds": {"N to 1 Ir": 8}, "bonds_to_the_slab_Å": {"N–Ir": "2.19 to 2.21"}, "to_the_nearest_other_copy_Å": "3.09 to 3.33", "mean_bader_charge_e": 0.04, "work_function_eV": 2.23, "largest_move_of_a_slab_atom_Å": 0.13, "the_last_copy's_wavenumbers_cm-1": "127 199 247 314 595 644 1114 1514 1573 3045 3305 3396", "structure_Å": "N 8.11 3.82 1.36; N 1.69 0.25 1.33; N 3.80 4.66 1.60; N 0.57 5.18 2.23; N 4.88 1.67 2.26; N 2.00 8.62 1.33; N 6.64 7.97 2.13; N 8.29 0.76 1.73"}}, {"copies": 10, "per_nm²": 9.1, "each_further_copy_eV": {"rev-vdW-DF2": 0.14, "r²SCAN+rVV10": 0.01, "optB88-vdW": 0.13, "RPBE": 0.88, "range": "0.87 eV, 300% of their mean size (0.13 eV without RPBE)", "signs": "too near zero to tell"}, "mean_of_all_copies_eV": {"rev-vdW-DF2": -0.6, "r²SCAN+rVV10": -0.73, "optB88-vdW": -0.59, "RPBE": 0.02}, "in_rev-vdW-DF2": {"copies_by_their_bonds": {"N to 1 Ir": 10}, "bonds_to_the_slab_Å": {"N–Ir": "2.20 to 2.24"}, "to_the_nearest_other_copy_Å": "2.91 to 3.39", "mean_bader_charge_e": -0.01, "work_function_eV": 2.43, "largest_move_of_a_slab_atom_Å": 0.15, "the_last_copy's_wavenumbers_cm-1": "132 215 286 321 531 555 1098 1577 1585 3214 3313 3351", "structure_Å": "N 5.91 5.30 1.27; N 8.23 3.41 1.27; N 1.59 0.32 1.33; N 3.15 4.12 2.15; N -1.00 7.40 2.22; N 0.29 4.68 2.17; N 4.68 1.40 2.22; N 2.11 8.52 1.33; N 6.64 8.12 2.17; N 7.64 0.46 2.15"}}], "denser_layers": "With 11 copies PET-MAD's relaxations left no such layer: a copy rose out of contact with the slab (32 starts). DFT didn't try that count. So the last row is where the search ended, and a real layer may saturate before or after it.", "lower_structures": ["In rev-vdW-DF2, with 10 in the cell, a start in which a copy rose out of contact with the slab ended 0.86 eV a cell lower, so that layer is at best metastable."], "whether_the_methods_agree_on_further_copies": {"margin_eV": 0.05, "on_each_member's_sign": {"agree": 3, "disagree": 1, "too_close_to_tell": 1}, "on_each_pair's_order": {"agree": 10, "disagree": 0}}, "at_equilibrium": {"about": "Which of these counts, or none, has the lowest free energy under 10 Pa of NH3 as an ideal gas. Every copy is given the last one's harmonic vibrations, or the nearest row's where that copy isn't bound as most are, with modes under 50 cm⁻¹ raised to that. The entropy of their arrangement is left out, so it's rough, and it says nothing of how fast the layer forms, or of whether it reacts instead.", "°C": [200, 300, 400], "copies": {"rev-vdW-DF2": [1, 1, 0], "r²SCAN+rVV10": [4, 1, 1], "optB88-vdW": [1, 1, 0], "RPBE": [0, 0, 0]}, "the_next_lowest_in_rev-vdW-DF2": ["0, at +0.32 eV a cell", "0, at +0.10 eV a cell", "1, at +0.12 eV a cell"]}, "run_times": ["a search for a fragment's layers with the learned potential PET-MAD (120 atoms): 2,162 s on 16 vCPUs (AMD EPYC).", "anneals by molecular dynamics, and relaxations with a learned potential, and not DFT, 5 runs (76 to 112 atoms): 28 to 66 s each on one shared H100.", "relaxations with a learned potential, and not DFT, 5 runs (76 to 112 atoms): 1 to 4 s each on one shared H100.", "rev-vdW-DF2 relaxation of a slab in our DFT code, 21 runs (72 to 112 atoms): 37 to 367 s each on 16 vCPUs (AMD EPYC).", "rev-vdW-DF2 single point on a slab in our DFT code, with a search for lower electronic states, 7 runs (72 to 112 atoms): 23 to 643 s each on 16 vCPUs (AMD EPYC).", "r²SCAN+rVV10 single point on a slab in our DFT code, with a search for lower electronic states, 6 runs (72 to 112 atoms): 120 to 353 s each on 16 vCPUs (AMD EPYC, Intel Xeon).", "optB88-vdW single point on a slab in our DFT code, with a search for lower electronic states, 6 runs (72 to 112 atoms): 48 to 96 s each on 16 vCPUs (AMD EPYC).", "RPBE single point on a slab in our DFT code, with a search for lower electronic states, 6 runs (72 to 112 atoms): 37 to 92 s each on 16 vCPUs (AMD EPYC).", "rev-vdW-DF2 force constants of an adsorbate by finite differences in our DFT code, 5 runs (76 to 112 atoms): 459 to 731 s each on 16 vCPUs (AMD EPYC)."]}